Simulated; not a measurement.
{"formula": "Ta6VRu5", "space_group": "Cmmm", "property": "magnetic ground state among collinear orders", "method": {"name": "r²SCAN", "program": "dft", "known_error": "On metals with no moment on V to Ni or in an f shell in our tests, it told rightly whether a magnet has a net moment or is an antiferromagnet in 4 of 7, gave moments to 7 of 18 that have no magnetic order, and made weak magnets' moments several times too large. Its competing phases and elements may have used any of our builds. Put on one zero, their energies agreed within 0.13 meV per atom in nine of ten, but about one magnetic run in fifty ended in another state."}, "notes": ["The moments are spins alone, and a site's is that within a sphere whose radius is about 0.4 of its atom's shortest bond.", "A label such as Ru1 counts that element's sites, in the structure's order.", "The polarisation is averaged over about 0.1 eV.", "The values leave out spin–orbit coupling."], "caution": "Some of these results are doubtful; see the notes after them.", "structure": {"cell": {"a": 4.425, "b": 13.309, "c": 6.36}, "sites": [["Ta", "4k", 0, 0, 0.2443], ["Ta", "8n", 0, 0.3368, 0.2461], ["V", "2b", 0.5, 0, 0], ["Ru", "2c", 0.5, 0, 0.5], ["Ru", "4i", 0, 0.1694, 0], ["Ru", "4j", 0, 0.168, 0.5]], "relaxed_in": "r²SCAN", "starting_structure": "a calculated one from the Alexandria database"}, "values": {"magnetic_order": "ferromagnetic", "kind_of_order_is_decided_in_this_method": false, "net_moment_μB_per_formula_unit": 0.5, "magnetisation_T": 0.031, "site_moments_μB": {"Ru1": 0.04, "Ru2": 0.1, "Ru3": 0.16}, "spin_polarisation_at_fermi_level_percent": 21, "list_of_orders": [{"order": "parallel spins", "energy_meV_per_magnetic_atom": 0}, {"order": "no moments", "energy_meV_per_magnetic_atom": 0.7}]}, "ground_state": {"method": "r²SCAN", "program": "dft", "energy_above_hull_meV_per_atom": 25}, "notes_on_the_results": {"notes": ["By their coarse meshes of k-points, the list's energies can be several meV off.", "The magnetic order is undecided, since the lowest states are too close to rank with confidence. One of them has no moments, and the values are for another. DFT often gives a metal weak moments that the real one lacks, so this one's may not be real.", "This is the lowest state found from 14 collinear starts. The list's distances and energies, per magnetic atom, are from rougher runs with fewer k-points, on the structure relaxed from parallel spins. With the two compared states relaxed and with the full k-points, the best other state lies 0.7 meV per magnetic atom higher. The atoms that count as magnetic here are 4/5 of the Ru.", "Its states at the Fermi level have no value with spin–orbit coupling, since the ground state and the further runs with it and without it don't all have the same net moment, which may or may not be the coupling's doing."]}}